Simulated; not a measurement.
{"guest": "Ru", "face": "Mo₃Si(110)", "about": "Ru in place of Si, from the face inwards. That bears on whether it gathers at the face of a growing film of Mo3Si, or is buried in it. The face was cut from the crystal with a = 4.89 Å, with Si outermost.", "method": "Plane-wave PAW DFT in VASP 6.6.1, with its usual datasets at 450 eV. rev-vdW-DF2 made the structures, from the proposals of the learned potential PET-MAD. RPBE, BEEF-vdW and r²SCAN+rVV10 are single points on those, with all lengths scaled to each one's own lattice. The face is an ideal one, in a small cell with no other defect, and energies are electronic unless they say otherwise. The slab is Mo36Si16, 10.1 Å thick with its lowest 16 atoms held, in a cell of 0.68 nm² by 23.9 Å. Its k-mesh is 3×3 for structures and 4×4 shifted for energies, which are extrapolated from a Gaussian smearing of 0.2 eV, and have a dipole correction. The slab's runs have no spin, and each state was tested for a magnet from one start in rev-vdW-DF2. Against rev-vdW-DF2's, lengths are +0.8% in RPBE, +0.4% in BEEF-vdW, -0.2% in r²SCAN+rVV10. The guest is counted from solid Ru, and the atom that it replaces from solid Si, which needn't be in equilibrium with this compound.", "search": "One Si atom was replaced in each of 2 of its planes. At each site, PET-MAD relaxed 32 starts up to 1.5 Å off the site, and DFT the lowest one or two that stayed within 2.4 Å of it and left the other atoms on theirs. Any structure in which whole planes of the film had slid was set aside, even if lower, since these values are for the unfaulted film. The guest may be lower between the atoms, on top of the face, or where a neighbour has filled the site, none of which is sought here, and nor is any barrier.", "known_errors": ["Our check against measurements, mostly quoted ones, had only lone atoms in pure metals, with no halogen and only two on a lattice site. It added the interstitials' zero-point energies. For the deepest H's energy against the enthalpy of solution in the bulk, in 14 cases (H), rev-vdW-DF2 was off by a mean 0.11 eV (24% of their mean size), and by 21% in the changes between them, which met our mark. The first figure is 42% in RPBE, 52% in BEEF-vdW and 23% in r²SCAN+rVV10. For the face's state against the deepest, beside the enthalpy of segregation, in 15 cases (C, S, Si and H), rev-vdW-DF2 was off by a mean 0.29 eV (23% of their mean size), and by 56% in the changes between them, which missed our mark. The first figure is 25% in RPBE, 25% in BEEF-vdW and 30% in r²SCAN+rVV10. Those on a lattice site were off by 0.70 eV (50%) and 0.75 eV (79%), against measurements that we had marked beforehand as weak.", "In random samples, the differences between a case's states and tops moved by a mean 0.01 eV (1% of their mean size) and at most 0.10 eV, in 174 cases, with two more k-points each way in rev-vdW-DF2. Lone atoms' formation energies then moved by a mean 0.01 eV (1% of their mean size) and at most 0.14 eV, in 171 cases. The Bader charges' grid wasn't tested.", "Our DFT code, a second code with its own datasets, differed on the energies between states and tops by a mean 0.02 eV (1% of their mean size) and at most 0.14 eV, in 122 cases, and in r²SCAN+rVV10 by a mean 0.02 eV (1% of their mean size) and at most 0.15 eV, in 122 cases. It didn't repeat the formation energies.", "On lattice sites, a larger slab moved those differences in rev-vdW-DF2 by a mean 0.11 eV (13% of their mean size) and at most 0.53 eV, in 18 cases, and the formation energies by a mean 0.09 eV (5% of their mean size) and at most 0.59 eV, in 20 cases.", "Between the atoms, a larger slab moved those differences in rev-vdW-DF2 by a mean 0.08 eV (4% of their mean size) and at most 0.37 eV, in 9 cases, and the formation energies by a mean 0.05 eV (4% of their mean size) and at most 0.20 eV, in 9 cases.", "With three times the starts, on the same potential, 1 of 119 states and 1 of 15 tops were new or over 0.05 eV lower."], "sites": [{"site_under_the_outermost_atoms_Å": 0.0, "the_guest_lies": "in the site", "formation_energy_eV": {"rev-vdW-DF2": 2.34, "RPBE": 2.19, "BEEF-vdW": 2.16, "r²SCAN+rVV10": 2.56, "range": "0.40 eV, 17% of their mean size", "signs": "agree"}, "energy_over_that_at_3.2_Å_eV": {"rev-vdW-DF2": 0.65, "RPBE": 0.5, "BEEF-vdW": 0.41, "r²SCAN+rVV10": 0.64, "range": "0.24 eV, 44% of their mean size", "signs": "agree"}, "in_rev-vdW-DF2": {"move_off_the_site_Å": 0.17, "height_over_the_clean_face's_outermost_atoms_Å": 0.14, "nearest_neighbours_Å": {"Mo": [2.59, 2.59, 2.61, 2.73, 2.73, 2.87]}, "bader_charge_e": -0.59, "largest_move_of_a_film_atom_Å": 0.09, "it_and_its_neighbours_Å": "Ru 0.00 0.00 0.14; Mo 2.02 1.45 -0.58; Mo -0.70 -2.39 -0.58; Mo 0.76 -0.54 -2.30; Mo -0.69 2.02 -1.56; Mo -2.13 -0.03 -1.56; Mo 2.27 -1.60 -0.59"}}, {"site_under_the_outermost_atoms_Å": 3.2, "the_guest_lies": "in the site", "formation_energy_eV": {"rev-vdW-DF2": 1.69, "RPBE": 1.69, "BEEF-vdW": 1.76, "r²SCAN+rVV10": 1.91, "range": "0.22 eV, 12% of their mean size", "signs": "agree"}, "in_rev-vdW-DF2": {"move_off_the_site_Å": 0.05, "height_over_the_clean_face's_outermost_atoms_Å": -3.18, "nearest_neighbours_Å": {"Mo": [2.66, 2.71, 2.72, 2.72, 2.75, 2.75, 2.76, 2.78, 2.78, 2.79, 2.8, 2.8]}, "bader_charge_e": -0.76, "largest_move_of_a_film_atom_Å": 0.07, "it_and_its_neighbours_Å": "Ru 0.00 0.00 -3.18; Mo -2.07 1.46 -2.38; Mo -0.59 0.42 -0.57; Mo 2.13 0.01 -1.48; Mo 0.70 -2.01 -1.48; Mo -0.72 -2.50 -4.09; Mo 2.12 1.51 -4.09; Mo 2.13 -1.51 -4.09; Mo 0.62 2.58 -2.35; Mo -2.23 -1.44 -2.35; Mo 0.72 -0.51 -5.83; Mo -0.72 2.02 -4.98; Mo -2.14 0.01 -4.98"}}], "run_times": ["rev-vdW-DF2 single points on a crystal at several volumes in VASP, 3 runs (2 to 8 atoms): 370 to 710 s each on 16 vCPUs (AMD EPYC).", "RPBE single points on a crystal at several volumes in VASP, 3 runs (2 to 8 atoms): 23 to 120 s each on 16 vCPUs (AMD EPYC).", "BEEF-vdW single points on a crystal at several volumes in VASP, 3 runs (2 to 8 atoms): 384 to 517 s each on 16 vCPUs (AMD EPYC, Intel Xeon).", "r²SCAN+rVV10 single points on a crystal at several volumes in VASP, 3 runs (2 to 8 atoms): 132 to 455 s each on 16 vCPUs (AMD EPYC).", "a search with the learned potential PET-MAD, 3 runs (52 atoms): 41 to 46 s each on 16 vCPUs (AMD EPYC).", "rev-vdW-DF2 relaxation of a slab in VASP, with the learned potential PET-MAD choosing the steps, 4 runs (52 atoms): 652 to 1,158 s each on 16 vCPUs (AMD EPYC).", "rev-vdW-DF2 single point on a slab in VASP, with Bader's charges by critic2, 3 runs (52 atoms): 636 to 1,479 s each on 16 vCPUs (AMD EPYC).", "RPBE, BEEF-vdW and r²SCAN+rVV10 single points on a slab in VASP, 3 runs (52 atoms): 2,684 to 3,955 s each on 16 vCPUs (AMD EPYC).", "rev-vdW-DF2 test for spin in VASP, 3 runs (52 atoms): 1,137 to 2,363 s each on 16 vCPUs (AMD EPYC)."]}